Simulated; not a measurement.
{"formula": "La10Se19", "space_group": "P4_2/n", "property": "point defect", "of": {"defect": "Br on Se's site", "site": ["Se", "2a", 0.25, 0.25, 0.25]}, "method": {"name": "HSE06 supercell at one k-point, with the atoms held where r²SCAN+rVV10 left them after a search in PBEsol, and corrected for its size", "program": "VASP 6.6.1, with our DFT code for the band gap and the permittivities, and pydefect 0.10.1 for the correction"}, "notes": ["Charges from +1 to −1 were calculated, in a supercell of 58 atoms whose images lie 9.5 Å apart. There, at one mean-value k-point, away from Γ, VASP relaxed twelve defect structures with PBEsol, and then, with r²SCAN+rVV10, the best at each charge that the defect held. A relaxation stops, often at its first step in the second functional, once it is predicted to gain under 4 meV more in the first or 8 meV in the second, and that gain is counted. One that runs out of steps may have up to 50 meV left. The size correction (after Kumagai and Oba) uses a static permittivity of 16 to 29 by axis. Of three sites it is on the one that is lowest at a charge of +1, by 0.16 and 0.38 eV in PBEsol. Its other charges were started only there, and on another site its levels may differ. Of the six sites that Se has, only three were calculated.", "Only the nearest neighbours are listed, so longer bonds may be left out.", "A shallow level's depth isn't the hybrid's own, since the model takes its mass and permittivity from the study in r²SCAN."], "caution": "The crystal's structure or ground state is in some doubt; see the notes after the results.", "structure": {"origin_choice": 2, "cell": {"a": 9.462, "c": 17.107}, "sites": [["La", "4e", 0.75, 0.25, 0.1153], ["La", "8g", 0.043, 0.1528, 0.3795], ["La", "8g", 0.0543, 0.1482, 0.8964], ["Se", "2a", 0.25, 0.25, 0.25], ["Se", "4e", 0.75, 0.25, 0.4341], ["Se", "8g", 0.028, 0.6786, 0.2504], ["Se", "8g", 0.0486, 0.1522, 0.0736], ["Se", "8g", 0.0525, 0.1488, 0.5631], ["Se", "8g", 0.0708, 0.6145, 0.7492]], "relaxed_in": "r²SCAN+rVV10", "starting_structure": "a calculated one from the Materials Project"}, "values": {"host_band_gap_eV": 1.05, "stable_charges": [1, 0], "transition_levels": [{"charges": "+1/0", "above_valence_band_eV": 1.04, "below_conduction_band_eV": 0.01, "kind": "shallow donor"}]}, "ground_state": {"method": "r²SCAN+rVV10", "program": "our DFT code", "energy_above_hull_meV_per_atom": 0, "magnetic_order": "none"}, "notes_on_the_results": {"notes": ["VASP then ran HSE06 on two of the defect's structures and on the perfect cell, with the atoms held. Those are the states that were stable in r²SCAN or might become so, and the hybrid hasn't tested any other charge. The valence-band top is the perfect cell's highest level, moved by r²SCAN's step from its k-point to the true top, and the gap of 1.0 eV is HSE06's by our DFT code.", "As the Fermi level rises through the gap, the defect's charge goes from +1 to 0. (+1/0) is shallow: no deeper state of its electron was found, and a hydrogen-like model with a calculated band mass of 0.43 free-electron masses binds it by roughly 0.01 eV. No negative state was found to be stable in the gap.", "Counting from the valence-band top, the study from r²SCAN+rVV10's energies, in the same gap, has (+1/0) shallow, about 0.01 eV from the conduction-band bottom by a hydrogen-like model.", "At a charge of +1, it has 4 La at 3.17 Å and 8 Se at 3.35 to 3.66 Å, where Se had 4 La at 3.10 Å and 8 Se at 3.29 to 3.69 Å.", "Much of the conduction-band bottom lies on La, whose 4f levels r²SCAN+rVV10 misplaces, so the defect's levels are less sure than usual. At a charge of −1 the extra electrons spread widely from each of the search's usual starting structures that settled in PBEsol, whose conduction band lies too low. So four distorted starting structures were relaxed again at a k-point where that band lies 0.37 eV higher. The lowest structure that kept those electrons localised wasn't the best at that charge back at the usual k-point. A DX centre isn't ruled out.", "The remaining notes are on the crystal's structure and ground state.", "At its size, the gap in r²SCAN+rVV10 is typically 20 to 40% too narrow, by our tests, and can be under half the real one."], "on_the_method": {"known_error": "Twenty donors' levels were 0.13 eV from measured ones on average, but the eight deeper than 0.1 eV were 0.3 off and the worst 1.2."}}, "run_times": {"this_property": ["Our DFT code, r²SCAN single point, 2 runs (58 atoms): 16 s (8 k-points) and 30 s (36 k-points) on 16 vCPUs (AMD EPYC).", "Our DFT code, r²SCAN single point with band energies, 6 runs (58 atoms, 18 k-points): from 30 s (bands at 4 k-points) to 71 s (bands at 25 k-points) on 16 vCPUs, summing to 5.2 min.", "Our DFT code, HSE06 single point with band energies (58 atoms, 4 k-points, bands at 2 k-points): 34 min on 32 vCPUs (AMD EPYC).", "Our DFT code, r²SCAN DFPT Γ-point phonons, permittivity and Born charges with their ground state (58 atoms, 18 k-points, further k-points of its own for the field's response): 15 min on 16 vCPUs (AMD EPYC).", "pydefect, finite-size charge corrections, 14 runs: 2 to 3 s each on 4 vCPUs (AMD EPYC), summing to 37 s.", "Its runs, timed or not, include those on the perfect crystal, and the semilocal search for the defect's structures."]}}